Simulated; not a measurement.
{"formula": "Na2SrI2Br2", "space_group": "C2/m", "property": "relaxed structure and formation energy", "method": {"name": "r²SCAN+rVV10", "program": "dft"}, "notes": ["A learned potential took the relaxation's first steps, and DFT finished it. No distortion of lower symmetry was looked for, except any that an order of spins or orbitals brings, so the crystal may be unstable against one.", "The values with spin–orbit coupling rest on a further run, with no atom moved. All the others leave it out.", "The hull is built from a list of measured and predicted phases of these elements, in the same method. Most of those were relaxed by a learned potential and then loosely by DFT, which in a few left the potential's cell as it was.", "The formation energy is relative to bcc Na, fcc Sr (ferromagnetic in r²SCAN+rVV10, unlike the real metal; the moments lower that metal by about 8 meV per Sr atom), solid I₂ and solid Br₂.", "Our list of phases has no other structure of this formula, so none was compared.", "The gap of a halide in r²SCAN+rVV10 is typically 25 to 35% too narrow, by our tests.", "With spin–orbit coupling a gap in r²SCAN+rVV10 is usually too narrow, so it needn't be nearer the real one than the gap without."], "caution": "Some of these results are doubtful; see the notes after them.", "values": {"formation_energy_eV_per_atom": -1.809, "energy_above_hull_meV_per_atom": 75, "cohesive_energy_eV_per_atom": 3.25, "band_gap_eV": 3.84, "gap_is_direct": false, "least_direct_gap_eV": 3.86, "density_g_per_cm3": 3.74, "volume_Å3_per_atom": 34.74, "magnetic_order": "none", "formation_energy_with_spin_orbit_eV_per_atom": -1.799, "band_gap_with_spin_orbit_eV": 3.61, "least_direct_gap_with_spin_orbit_eV": 3.61, "dimensions_of_bonding": 3, "is_polar": false, "nearest_neighbours_Å": {"Na–Br": 2.94, "Na–I": 3.06, "Sr–Br": 3.1}, "neighbours": {"Na": "3 Br (1 at 2.94 and 2 at 3.24 Å) and 3 I (2 at 3.06 and 1 at 3.15 Å) [NaBr₃I₃ octahedron, angles 82 to 98°]", "Sr": "4 Br at 3.10 Å and 2 I at 3.21 Å [SrBr₄I₂ octahedron, angles 83 to 97°]", "I": "3 Na (2 at 3.06 and 1 at 3.15 Å) and 1 Sr at 3.21 Å", "Br": "3 Na (1 at 2.94 and 2 at 3.24 Å) and 2 Sr at 3.10 Å"}, "shortest_distances_of_other_pairs_Å": {"Na–Sr": 3.98}, "lowest_mixture_of_other_formulas": [{"formula": "SrIBr", "space_group": "Pnma", "share_of_atoms": 0.429, "formation_energy_eV_per_atom": -2.214, "structure_is_from": "our own calculations"}, {"formula": "NaBr", "space_group": "Fm-3m", "share_of_atoms": 0.286, "formation_energy_eV_per_atom": -1.8, "structure_is_from": "the Materials Project"}, {"formula": "NaI", "space_group": "Fm-3m", "share_of_atoms": 0.286, "formation_energy_eV_per_atom": -1.472, "structure_is_from": "the Materials Project"}], "energy_above_that_mixture_meV_per_atom": 75}, "structure": {"cell": {"a": 15.817, "b": 4.437, "c": 7.489, "beta": 112.27}, "sites": [["Na", "4i", 0.2699, 0, 0.277], ["Sr", "2a", 0, 0, 0], ["I", "4i", 0.1191, 0, 0.4555], ["Br", "4i", 0.3641, 0, 0.005]], "relaxed_in": "r²SCAN+rVV10", "before_relaxation": {"source": "a calculated one from the Alexandria database", "space_group": "P-1", "cell": {"a": 4.648, "b": 7.807, "c": 8.129, "alpha": 68.39, "beta": 78, "gamma": 86.98}, "sites": [["Na", "2i", 0.3558, 0.2976, 0.4344], ["Sr", "1a", 0, 0, 0], ["I", "2i", 0.1027, 0.439, 0.7598], ["Br", "2i", 0.4071, 0.0212, 0.2562]]}}, "notes_on_the_results": {"notes": ["The crystal's relaxation moved far from the starting structure.", "The crystal's relaxation began in space group P-1 with 7 atoms in the primitive cell, and ended within 0.03 Å of the higher symmetry of space group C2/m.", "Through its 3 I and 3 Br, Na shares a face with 1 Sr, edges with 6 Na, and corners with 6 Sr. Through its 2 I and 4 Br, Sr shares faces with 2 Na, edges with 2 Sr, and corners with 12 Na.", "No moments survive from a start with parallel spins.", "The band gap is indirect, from a point near k = (0.01, 0.13, 0) to Γ. At their nearest, the two edges' k-points lie 0.18 Å⁻¹ apart. The least direct gap lies at Γ. Here k is in the reciprocal axes of the conventional cell."], "on_the_method": {"known_error": "On compounds with a large volume per atom in our tests, it missed measured formation enthalpies by 0.06 eV per atom and volumes by 1.7% on average. Its competing phases and elements may have used any of our builds. Put on one zero, their energies agreed within 0.13 meV per atom in nine of ten, but about one magnetic run in fifty ended in another state."}}, "run_times": {"relaxation_and_ground_state": ["The learned potential PET-MAD, first guess at the structure, which DFT may not use (7 atoms): 11 s on 4 vCPUs (AMD EPYC).", "r²SCAN+rVV10 single point, 2 runs (7 atoms): 8 s (36 k-points) and 24 s (45 k-points, spin-polarised) on 4 vCPUs (Intel Xeon).", "r²SCAN+rVV10 relaxation, 3 runs (7 atoms): from 4 s (45 k-points, 2 steps) to 37 s (200 k-points, 4 steps) on 16 vCPUs (Intel Xeon), summing to 52 s.", "r²SCAN+rVV10 single point with band energies (7 atoms, 45 k-points, bands at 169 k-points): 9 s on 16 vCPUs (Intel Xeon).", "r²SCAN+rVV10 single point with band energies (7 atoms, 45 k-points, bands at 52 k-points): 15 s on 4 vCPUs (Intel Xeon).", "r²SCAN+rVV10+SOC single point with band energies, 2 runs (7 atoms, 36 k-points): 5 s (bands at 13 k-points) and 10 s (with a search for the band edges over many further k-points) on 16 vCPUs.", "Together these used 24 vCPU-minutes."]}}